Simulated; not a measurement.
{"material": "amorphous Mg₂Ta₂O₇ on monolayer WS₂", "family": "amorphous insulators on monolayer channels", "design": {"channel": "WS2", "host": "Ta", "guest": "Mg", "share": 0.5, "nitrogen": 0}, "what": "one periodic stack of amorphous Mg₂Ta₂O₇ and monolayer WS₂, with two interfaces", "formula": "Mg22Ta22W12H8O81S24", "method": "A stack is periodic, with one perfect trigonal prismatic sheet of 12 formula units between the two faces of a film of the insulator. The film was melted and quenched alone by the learned potential PET-MAD, with every mass set to 25 u, and four hydrogens on each face, which extra anions balance (two H₂O in an oxide). Restraints kept it within 21 Å, the anions apart, and each hydrogen on an anion near its face. That potential, with D3's dispersion, laid the sheet on the film and set the stack's height. Then r²SCAN+rVV10 relaxed its atoms for up to about eight steps at Γ, and r²SCAN at one other k-point lined up the sheet and the film's middle by the potentials at their atoms. The insulator's edges are medians over 6 cells of the glass alone, which PET-MAD quenched and r²SCAN relaxed. They are from PBE0 with 1/ε∞ of exact exchange, in one snapshot of PET-MAD's zero-point and 300 K vibrations. The sheet is cut from the 2H crystal, as r²SCAN+rVV10 relaxes that. Its edges are the free sheet's in HSE06, each moved as spin–orbit coupling moves r²SCAN's. The code is our DFT code, but for the crystal, the spin–orbit shifts and the glass's ε∞, which are VASP's.", "check_against_measurements": {"summary": "This method failed its check, against 20 barriers for holes by photoemission on MoS₂ and WS₂ of one or more layers. A change of insulator was 1.31 eV off (root mean square), where 0.5 was allowed and predicting no change gives 1.28. The values were 1.0 eV off, and the worst, one each of TiO₂ and ZnO, 2.5 eV. Three changes of channel on silica were 0.95 eV off, against 0.57. Six conduction edges by internal photoemission were from 0.4 eV too low to 1.4 eV too high. These figures are from before hydrogen was tethered to the anions in the melt. The channel's gap, which the barrier for electrons subtracts, is unchecked, as are the density, the permittivity and the bonds.", "properties": {}}, "caveats": ["The barriers rest on the dipoles of the film's faces, which the potential and the assumed amount of hydrogen set, and the standard errors leave that out. The potential feels no long-range field, and nothing keeps a film unpolarised. So a stack's barriers are for the film's middle, between faces whose own can differ by 2 eV. An insulator that is grown on a sheet may meet it quite differently, and its screening of the sheet's gap isn't included.", "A stack has a gap if r²SCAN gives it over 0.3 eV at its one k-point. The others are averaged in, and the mean is unsound if they are the majority.", "By our own rule, a cell is partly crystallised if its cations' strongest Bragg peak is over half a perfect crystal's. Glassy ones have 0.15 to 0.4 of it, and some lie between.", "The hybrid's gaps of these glasses can miss those of real films by about 2 eV either way. Silica's is 9.9 eV against a measured 8.9 (Afanas'ev and Stesmans, 2000).", "The quick quench leaves defects in some films, such as molecules of water, or silicon with under four anions."], "this_stack": {"electron_barrier_ev": 1.535, "hole_barrier_ev": 2.667, "r2scan_gap_at_one_k_point_ev": 2.466}, "mean_of_all_stacks": {"electron_barrier_ev": 1.782, "hole_barrier_ev": 2.42, "percent_with_a_gap": 100.0}, "partly_crystallised": false, "strongest_bragg_peak_of_the_cations": 0.29, "closest_pair_across_without_hydrogen": {"atoms": "S–O", "angstrom": 3.03}, "hydrogens_on_no_anion": 0, "oxygens_with_two_or_more_hydrogens": 1, "quench_ps": 14.7, "structure_from_learned_potential": {"lattice_angstrom": [[10.97, 0.0, 0.0], [-5.485, 9.5, 0.0], [0.0, 0.0, 26.008]], "sites_fractional": [["W", 0.1762, 0.667, 0.0544], ["S", 0.8426, 0.3348, 0.9944], ["S", 0.8428, 0.3334, 0.1144], ["W", 0.3432, 0.9999, 0.0538], ["S", 0.0089, 0.6668, 0.9947], ["S", 0.0102, 0.6679, 0.1147], ["W", 0.1758, 0.1664, 0.0543], ["S", 0.842, 0.8334, 0.9944], ["S", 0.8437, 0.8353, 0.1148], ["W", 0.3433, 0.501, 0.0553], ["S", 0.0093, 0.167, 0.9943], ["S", 0.0095, 0.1677, 0.1139], ["W", 0.5092, 0.8337, 0.0544], ["S", 0.1774, 0.5002, 0.9951], ["S", 0.1751, 0.5004, 0.1148], ["W", 0.5102, 0.3341, 0.0549], ["S", 0.1758, 0.0004, 0.994], ["S", 0.1771, 0.9999, 0.1135], ["W", 0.676, 0.6677, 0.0552], ["S", 0.3428, 0.3342, 0.9953], ["S", 0.3424, 0.3327, 0.1148], ["W", 0.8421, 0.0002, 0.0542], ["S", 0.5095, 0.6664, 0.9949], ["S", 0.5095, 0.6684, 0.1152], ["W", 0.6758, 0.1665, 0.0543], ["S", 0.3421, 0.8323, 0.9939], ["S", 0.3425, 0.834, 0.1143], ["W", 0.843, 0.5012, 0.055], ["S", 0.5101, 0.1679, 0.9943], ["S", 0.5091, 0.1666, 0.1144], ["W", 0.0089, 0.8336, 0.0543], ["S", 0.6776, 0.5024, 0.9956], ["S", 0.6762, 0.5006, 0.1152], ["W", 0.0096, 0.334, 0.0542], ["S", 0.676, 0.0002, 0.9941], ["S", 0.6758, 0.0006, 0.1143], ["Mg", 0.4858, 0.3828, 0.8294], ["Ta", 0.8062, 0.2861, 0.5291], ["O", 0.2484, 0.5406, 0.728], ["Ta", 0.8682, 0.1071, 0.7131], ["O", 0.5939, 0.1112, 0.8495], ["O", 0.8132, 0.7674, 0.3654], ["Mg", 0.5454, 0.692, 0.7783], ["Mg", 0.8301, 0.3869, 0.4151], ["O", 0.6111, 0.5724, 0.5136], ["O", 0.5672, 0.4872, 0.6085], ["Ta", 0.1064, 0.3818, 0.6202], ["O", 0.1026, 0.2291, 0.5837], ["Mg", 0.4309, 0.5794, 0.6214], ["O", 0.0122, 0.2895, 0.2724], ["O", 0.293, 0.4856, 0.348], ["O", 0.6924, 0.7235, 0.8271], ["Ta", 0.2417, 0.8557, 0.4137], ["O", 0.8381, 0.0052, 0.2228], ["O", 0.0273, 0.7195, 0.5699], ["O", 0.6503, 0.2718, 0.3727], ["O", 0.5483, 0.452, 0.3753], ["O", 0.5762, 0.672, 0.4251], ["Ta", 0.6596, 0.5013, 0.6806], ["O", 0.0567, 0.6935, 0.7588], ["O", 0.4369, 0.9802, 0.4547], ["O", 0.7434, 0.151, 0.7427], ["O", 0.4171, 0.4919, 0.7929], ["O", 0.5225, 0.8028, 0.5033], ["Ta", 0.6296, 0.5326, 0.4388], ["O", 0.1622, 0.9741, 0.7577], ["O", 0.1525, 0.1088, 0.2227], ["O", 0.0758, 0.979, 0.6283], ["O", 0.6616, 0.3839, 0.8069], ["O", 0.2471, 0.5582, 0.5912], ["O", 0.8147, 0.5659, 0.4369], ["O", 0.4411, 0.0418, 0.7492], ["Mg", 0.5088, 0.1824, 0.4282], ["O", 0.6981, 0.2015, 0.4633], ["O", 0.2383, 0.4721, 0.4703], ["O", 0.8585, 0.3578, 0.8519], ["Ta", 0.4362, 0.4704, 0.3186], ["O", 0.8038, 0.7061, 0.6467], ["O", 0.5629, 0.407, 0.2778], ["O", 0.2205, 0.7659, 0.6765], ["O", 0.7681, 0.8964, 0.7411], ["Ta", 0.8236, 0.9049, 0.8153], ["O", 0.5536, 0.6738, 0.3178], ["O", 0.9755, 0.792, 0.275], ["Ta", 0.6037, 0.9852, 0.4753], ["Mg", 0.1807, 0.5692, 0.3651], ["O", 0.7764, 0.5885, 0.7385], ["Ta", 0.9582, 0.7295, 0.3391], ["Ta", 0.1707, 0.1079, 0.3702], ["O", 0.7811, 0.0117, 0.8553], ["O", 0.8013, 0.0076, 0.6488], ["O", 0.7022, 0.366, 0.6684], ["O", 0.8527, 0.5256, 0.3295], ["O", 0.7356, 0.969, 0.3201], ["Mg", 0.6958, 0.799, 0.6724], ["Mg", 0.3985, 0.6541, 0.4548], ["O", 0.9139, 0.2981, 0.5862], ["Mg", 0.6644, 0.3013, 0.8758], ["O", 0.299, 0.2081, 0.8337], ["Ta", 0.5749, 0.3903, 0.5483], ["Mg", 0.0888, 0.8163, 0.8177], ["Mg", 0.649, 0.7544, 0.5415], ["O", 0.6833, 0.9464, 0.42], ["O", 0.7779, 0.4561, 0.5397], ["Ta", 0.6861, 0.359, 0.3084], ["Ta", 0.4383, 0.0864, 0.6005], ["O", 0.5452, 0.3707, 0.8986], ["O", 0.0925, 0.5685, 0.8952], ["Ta", 0.9458, 0.8176, 0.5991], ["O", 0.858, 0.8789, 0.5509], ["O", 0.9522, 0.4323, 0.4844], ["O", 0.1242, 0.7125, 0.3555], ["O", 0.0097, 0.3947, 0.3926], ["Mg", 0.198, 0.7135, 0.6025], ["O", 0.5313, 0.6182, 0.6991], ["Ta", 0.0682, 0.3306, 0.4496], ["Mg", 0.9575, 0.6145, 0.501], ["O", 0.4909, 0.8265, 0.7952], ["Mg", 0.9129, 0.0898, 0.562], ["Mg", 0.9766, 0.9604, 0.2497], ["O", 0.0431, 0.065, 0.3173], ["O", 0.5648, 0.0711, 0.6451], ["O", 0.9274, 0.639, 0.8455], ["O", 0.3429, 0.4328, 0.2495], ["O", 0.2762, 0.8787, 0.8436], ["O", 0.1281, 0.7735, 0.4673], ["O", 0.49, 0.3698, 0.7138], ["O", 0.9353, 0.2, 0.4965], ["Mg", 0.2344, 0.1897, 0.623], ["Mg", 0.2699, 0.9472, 0.7057], ["O", 0.0134, 0.2669, 0.6825], ["Ta", 0.1086, 0.5896, 0.7146], ["O", 0.0815, 0.8968, 0.3828], ["O", 0.3393, 0.1025, 0.6558], ["O", 0.9692, 0.1202, 0.7776], ["Mg", 0.1651, 0.2498, 0.2699], ["Mg", 0.5985, 0.187, 0.7087], ["O", 0.3471, 0.9079, 0.5758], ["O", 0.3199, 0.0681, 0.3973], ["O", 0.0381, 0.511, 0.6492], ["Mg", 0.6251, 0.9596, 0.6091], ["O", 0.3914, 0.2313, 0.5679], ["O", 0.6063, 0.2216, 0.5572], ["Ta", 0.3516, 0.4345, 0.7256], ["O", 0.58, 0.7682, 0.6084], ["O", 0.2872, 0.3917, 0.6496], ["O", 0.5302, 0.3451, 0.4715], ["O", 0.2152, 0.2457, 0.7365], ["O", 0.7069, 0.054, 0.5422], ["Mg", 0.8162, 0.1303, 0.2716], ["Ta", 0.677, 0.821, 0.3624], ["O", 0.3054, 0.2563, 0.3299], ["O", 0.1177, 0.1974, 0.42], ["O", 0.7253, 0.2489, 0.268], ["Ta", 0.4485, 0.9623, 0.8121], ["Ta", 0.8524, 0.5172, 0.7907], ["O", 0.0085, 0.9454, 0.8358], ["Mg", 0.7873, 0.1711, 0.8211], ["Ta", 0.1503, 0.1122, 0.7917], ["O", 0.9445, 0.4364, 0.7525], ["O", 0.3254, 0.7376, 0.4062], ["H", 0.1926, 0.1157, 0.1895], ["H", 0.8648, 0.0427, 0.1887], ["H", 0.0201, 0.3697, 0.2547], ["H", 0.3938, 0.4172, 0.2224], ["H", 0.0348, 0.6076, 0.8818], ["H", 0.187, 0.6348, 0.8844], ["H", 0.4741, 0.3306, 0.9246], ["H", 0.9504, 0.4104, 0.8685]]}, "structure_after_r2scan": {"lattice_angstrom": [[10.97, 0.0, 0.0], [-5.485, 9.5, 0.0], [0.0, 0.0, 26.008]], "sites_fractional": [["W", 0.1994, 0.6783, 0.055], ["S", 0.8664, 0.3462, 0.9946], ["S", 0.8664, 0.3448, 0.1154], ["W", 0.3665, 0.0114, 0.0546], ["S", 0.0325, 0.6788, 0.9949], ["S", 0.0334, 0.6789, 0.1157], ["W", 0.1988, 0.1778, 0.0555], ["S", 0.8657, 0.8447, 0.9948], ["S", 0.8672, 0.8461, 0.1157], ["W", 0.3665, 0.5124, 0.056], ["S", 0.033, 0.1783, 0.9945], ["S", 0.0325, 0.1792, 0.1152], ["W", 0.5325, 0.8448, 0.0549], ["S", 0.2014, 0.5121, 0.9952], ["S", 0.1987, 0.5118, 0.1158], ["W", 0.5337, 0.3456, 0.0556], ["S", 0.1991, 0.0118, 0.9946], ["S", 0.2007, 0.0111, 0.115], ["W", 0.6998, 0.6787, 0.0557], ["S", 0.3653, 0.3453, 0.9961], ["S", 0.3661, 0.3445, 0.1161], ["W", 0.866, 0.0121, 0.0549], ["S", 0.533, 0.6776, 0.9951], ["S", 0.5333, 0.6796, 0.116], ["W", 0.6998, 0.1787, 0.0549], ["S", 0.3659, 0.8443, 0.9942], ["S", 0.3662, 0.8452, 0.1152], ["W", 0.8665, 0.5125, 0.0555], ["S", 0.5337, 0.1792, 0.9948], ["S", 0.533, 0.1777, 0.1154], ["W", 0.0329, 0.845, 0.0551], ["S", 0.7004, 0.5131, 0.9955], ["S", 0.6999, 0.512, 0.1162], ["W", 0.0331, 0.3454, 0.0548], ["S", 0.6993, 0.0116, 0.9944], ["S", 0.6983, 0.0119, 0.1148], ["Mg", 0.4815, 0.3753, 0.8284], ["Ta", 0.7988, 0.2828, 0.5295], ["O", 0.2448, 0.537, 0.7276], ["Ta", 0.8646, 0.1012, 0.7143], ["O", 0.5906, 0.1046, 0.8489], ["O", 0.807, 0.7712, 0.3627], ["Mg", 0.5386, 0.6826, 0.7785], ["Mg", 0.8198, 0.381, 0.4161], ["O", 0.6009, 0.5687, 0.5125], ["O", 0.5626, 0.4837, 0.6079], ["Ta", 0.0983, 0.3771, 0.6204], ["O", 0.0944, 0.2263, 0.5825], ["Mg", 0.4236, 0.5765, 0.6227], ["O", 0.0043, 0.2952, 0.2737], ["O", 0.2841, 0.4826, 0.3497], ["O", 0.6876, 0.7137, 0.8268], ["Ta", 0.2318, 0.8532, 0.4128], ["O", 0.838, 0.0116, 0.2244], ["O", 0.0202, 0.7167, 0.5697], ["O", 0.6438, 0.2725, 0.3724], ["O", 0.5448, 0.4522, 0.3734], ["O", 0.57, 0.6705, 0.4241], ["Ta", 0.6544, 0.4978, 0.6805], ["O", 0.0474, 0.689, 0.7575], ["O", 0.4269, 0.9773, 0.4542], ["O", 0.7394, 0.1448, 0.7434], ["O", 0.4099, 0.4834, 0.7927], ["O", 0.5131, 0.7998, 0.5028], ["Ta", 0.6227, 0.5309, 0.4381], ["O", 0.1564, 0.9696, 0.7579], ["O", 0.1468, 0.1179, 0.2204], ["O", 0.0641, 0.9774, 0.6268], ["O", 0.6573, 0.3758, 0.805], ["O", 0.2402, 0.5545, 0.5923], ["O", 0.8076, 0.5641, 0.4355], ["O", 0.4374, 0.0377, 0.7487], ["Mg", 0.5009, 0.1795, 0.4272], ["O", 0.6898, 0.1996, 0.4634], ["O", 0.2322, 0.4706, 0.4711], ["O", 0.8549, 0.3502, 0.8521], ["Ta", 0.4271, 0.4698, 0.3188], ["O", 0.7964, 0.7021, 0.6469], ["O", 0.5467, 0.4018, 0.2765], ["O", 0.2172, 0.763, 0.6766], ["O", 0.7693, 0.892, 0.7416], ["Ta", 0.8179, 0.8961, 0.8163], ["O", 0.5424, 0.6736, 0.3176], ["O", 0.9776, 0.7975, 0.273], ["Ta", 0.5935, 0.9824, 0.4756], ["Mg", 0.1702, 0.5668, 0.363], ["O", 0.7695, 0.5837, 0.7387], ["Ta", 0.9514, 0.7313, 0.3368], ["Ta", 0.1611, 0.1066, 0.3706], ["O", 0.7727, 1.0, 0.8569], ["O", 0.7923, 0.0027, 0.6503], ["O", 0.6979, 0.3629, 0.6685], ["O", 0.841, 0.5298, 0.3249], ["O", 0.7244, 0.97, 0.3198], ["Mg", 0.6885, 0.7947, 0.6729], ["Mg", 0.3907, 0.6528, 0.4532], ["O", 0.9067, 0.2981, 0.5867], ["Mg", 0.6606, 0.2951, 0.8741], ["O", 0.2945, 0.2007, 0.8344], ["Ta", 0.5665, 0.3868, 0.5473], ["Mg", 0.0842, 0.8102, 0.8177], ["Mg", 0.6382, 0.7499, 0.5414], ["O", 0.6717, 0.9443, 0.4196], ["O", 0.7693, 0.4532, 0.5382], ["Ta", 0.6735, 0.3595, 0.3081], ["Ta", 0.4302, 0.0822, 0.6003], ["O", 0.5441, 0.3661, 0.8973], ["O", 0.0954, 0.5593, 0.8939], ["Ta", 0.9366, 0.8135, 0.5986], ["O", 0.8482, 0.8729, 0.55], ["O", 0.9458, 0.4306, 0.4847], ["O", 0.1146, 0.7115, 0.3541], ["O", 0.002, 0.395, 0.3929], ["Mg", 0.1935, 0.7123, 0.6023], ["O", 0.5253, 0.6125, 0.6991], ["Ta", 0.0612, 0.3321, 0.4501], ["Mg", 0.9498, 0.6125, 0.5007], ["O", 0.4936, 0.8248, 0.7935], ["Mg", 0.9071, 0.0844, 0.5595], ["Mg", 0.9759, 0.9647, 0.249], ["O", 0.0344, 0.0651, 0.3174], ["O", 0.5557, 0.0677, 0.6455], ["O", 0.9239, 0.6314, 0.8456], ["O", 0.3303, 0.4357, 0.2504], ["O", 0.2731, 0.869, 0.8416], ["O", 0.1193, 0.771, 0.4665], ["O", 0.4829, 0.3639, 0.7128], ["O", 0.9268, 0.1983, 0.4963], ["Mg", 0.2261, 0.1858, 0.6215], ["Mg", 0.2652, 0.9449, 0.7058], ["O", 0.0091, 0.2609, 0.6825], ["Ta", 0.1049, 0.5865, 0.7146], ["O", 0.0725, 0.8952, 0.3829], ["O", 0.3275, 0.0961, 0.6546], ["O", 0.9628, 0.1159, 0.7805], ["Mg", 0.155, 0.2517, 0.2715], ["Mg", 0.5982, 0.1849, 0.7093], ["O", 0.3416, 0.9047, 0.5745], ["O", 0.3121, 0.066, 0.3956], ["O", 0.0305, 0.5058, 0.6504], ["Mg", 0.6198, 0.9581, 0.6101], ["O", 0.3833, 0.2272, 0.5665], ["O", 0.5998, 0.2204, 0.5579], ["Ta", 0.3436, 0.4254, 0.7255], ["O", 0.5722, 0.765, 0.6087], ["O", 0.2804, 0.3857, 0.6495], ["O", 0.5229, 0.3431, 0.47], ["O", 0.2065, 0.2379, 0.7374], ["O", 0.6994, 0.0521, 0.5424], ["Mg", 0.8087, 0.1338, 0.2724], ["Ta", 0.6679, 0.8213, 0.3614], ["O", 0.2959, 0.2556, 0.3301], ["O", 0.1088, 0.1967, 0.42], ["O", 0.7152, 0.251, 0.2679], ["Ta", 0.4465, 0.957, 0.811], ["Ta", 0.8491, 0.5122, 0.7902], ["O", 0.0029, 0.937, 0.8369], ["Mg", 0.7869, 0.1629, 0.8221], ["Ta", 0.144, 0.1055, 0.7933], ["O", 0.9422, 0.4316, 0.7529], ["O", 0.3147, 0.7345, 0.4049], ["H", 0.2265, 0.1169, 0.206], ["H", 0.8556, 0.0413, 0.1891], ["H", 0.0118, 0.3724, 0.2538], ["H", 0.3804, 0.4215, 0.2226], ["H", 0.0394, 0.6017, 0.8821], ["H", 0.1886, 0.6218, 0.8807], ["H", 0.4705, 0.3258, 0.9225], ["H", 0.9466, 0.4038, 0.8688]]}, "definitions": "The barrier for holes is the channel's valence edge less the insulator's, and that for electrons is the insulator's conduction edge less the channel's. By our own rule, the glass's valence edge passes over one filled level for every 20 anions, which in oxides usually puts it 0.2 to 0.7 eV under the highest, and with nitrogen can put it further. Its conduction edge passes over up to as many empty levels that are spread over fewer than ten atoms.", "run_times": ["r²SCAN and HSE06 on the channel in our DFT code, 2 runs (3 to 12 atoms): 22 to 28 s each on 16 vCPUs (AMD EPYC, Intel Xeon).", "melt, quench and vibrations of the glass with PET-MAD, 6 runs (110 atoms): 1,496 to 3,610 s each on 4 vCPUs (AMD EPYC).", "r²SCAN relaxation of the glass in our DFT code, 6 runs (110 atoms): 138 to 618 s each on 16 vCPUs (AMD EPYC, Intel Xeon).", "levels of the glass in our DFT code, once with HSE06 and twice with dielectric-dependent PBE0, 6 runs (110 atoms): 251 to 332 s each on 16 vCPUs (AMD EPYC).", "melt and quench of the film with PET-MAD, 16 runs (133 atoms): 2,240 to 2,686 s each on 4 vCPUs (AMD EPYC).", "relaxation of the sheet on the film with PET-MAD and D3, 16 runs (169 atoms): 433 to 660 s each on 4 vCPUs (AMD EPYC).", "r²SCAN+rVV10 relaxation of the stack in our DFT code, 16 runs (169 atoms): 65 to 116 s each on 16 vCPUs (AMD EPYC, Intel Xeon)."]}